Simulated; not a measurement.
{"title": "H• breaking the Ge–Ge chain bond of (*Ge)(*GeH)₂GeH, on Ge(110), with one H on each top Ge atom", "sort": "a radical's attack on a chain bond", "process": "chemical etching, by neutral molecules or atoms in a vacuum, with no ions, light or solvent", "equation": "(*Ge)(*GeH)₂GeH + H(g) → Ge49–H85–Ge55, with the radical bridging the two atoms whose bond has parted", "notation": "A star marks an atom that is bound to the rest of the solid, a dot a dangling bond, and (g) one molecule or atom in the gas.", "surface": "Ge(110), with one H on each top Ge atom.", "molecules": ["H, hydrogen atom"], "series": [{"series": "A radical breaks one of a surface atom's bonds (the etchant: H; the surface: Ge(110), with one H on each top Ge atom; the site: 1; the atom's end groups: H; the atom's bonds to the solid: 3; the atom that the radical attacks: the reacting one; the kind of bond: one to the solid)", "what_changes": "the bond", "here": "to *GeH (a chain bond)"}, {"series": "A radical breaks one of a surface atom's bonds (the etchant: H; the atom's end groups: H; the atom's bonds to the solid: 3; the atom that the radical attacks: the reacting one; the kind of bond: one to the solid)", "what_changes": "the surface and its site, and where an atom has unlike bonds the one that breaks", "here": "Ge(110), with one H on each top Ge atom; site 1; (*Ge)(*GeH)₂GeH; bond to *GeH (a chain bond)"}, {"series": "A radical breaks one of a surface atom's bonds (the etchant: H; the surface: Ge(110), with one H on each top Ge atom; the site: 1; the atom's end groups at first: H; the atom that the radical attacks: the reacting one; the kind of bond: one to the solid; the earlier steps' gas: H₂)", "what_changes": "the number of earlier steps on that atom, and where an atom has unlike bonds the one that breaks", "here": "0, (*Ge)(*GeH)₂GeH, bond to *GeH (a chain bond)"}], "method": {"slab": "The slab was cut from the bulk crystal, with 5 atomic layers and an H-capped back. The lowest layer and its H are held. For this record DFT relaxed all but the 24 held atoms of the slab's 84 (Ge₆₀H₂₄), in a periodic cell of 12.00 by 11.31 Å at 90° (1.36 nm²) that is 25 Å high. The cell's sides and the held atoms' places were set beforehand, with our DFT code, another plane-wave PAW code.", "dft": "Plane-wave PAW DFT in VASP 6.6.1, with a cutoff of 500 eV, a 2×2 mesh of k-points shifted from Γ by 0.5 and 0.5 of a step, Gaussian smearing of 0.01 eV and a dipole correction. Each gas is one molecule in a box, at the same cutoff. The PAW datasets are VASP's Ge_GW, Ge_d and H_GW, whose projectors are applied in real space on slabs. Of an element's two, the one with the d shell as valence is for its atoms in the bonds that the search named, those that leave, those bound to N, O or F before the step, and a gas's. Structures were converged on r²SCAN+rVV10's own forces, to 0.045 eV/Å unless a doubt says otherwise, by our optimiser, in which a learned potential only chooses the next point. Each energy is then a single point from a fresh start, with its total moment held at a whole number. Where a closed shell on a slab had orbitals that polarise easily, or a narrow gap, a start with opposed moments was tried too, and a triplet if that won, if the gap was narrow or, in r²SCAN+rVV10, if one atom had filled and empty levels close together. A molecule with a small gap was tried at other total moments. Other methods began from r²SCAN+rVV10's moments, and on a slab kept an open shell's total. The lowest state is given, and that search can miss a lower one. The values in HSE06-D3(BJ), rev-vdW-DF2 and RPBE are such single points on r²SCAN+rVV10's structures, and not those methods' own minima or saddles. RPBE has no dispersion term, so can put a state that dispersion binds, as it does a large adsorbed molecule, far too high. Short launches in RPBE start each run, seed its spins, and print the charges of r²SCAN+rVV10's orbitals, which they then hold still. Their energies and forces, of which VASP can warn, aren't used. HSE06's exact exchange is on VASP's coarser grid (PRECFOCK = Fast), which by an estimate puts about 1% of such cases off by 0.02 to 0.05 eV, or over 10% of a small value.", "search": "Paths were searched with the potential PET-MAD (PET-MAD-S 1.6, learned from r²SCAN without spin), with D3(BJ) added. From 2 choices of reacting atoms it relaxed 80 poses with the bonds half made, tried to climb from 10 of them to saddles, and drove the bonds from 10 other starts, and found 3 paths, repeats included. One of the lowest paths was then tried in DFT. A path, or another reaction altogether, may exist. Beside those counts, a second search from 30 new starts, with another learned potential, offered DFT no further path. Paths that begin after some other reaction were refused. That was so for 7 of the first search's tries, so another reaction may come first. Products with no other broken bond were also sought from every side of the bond. In a further try DFT led the etchant to the bond along 5 open lines, which PET-MAD had helped to choose. On a line, one of the etchant's atoms was held near points 0.2 Å apart while the rest relaxed roughly, and was then let go. Saddles were sought freely from the humps of any line that ended as asked. Of 5 starts, 1 gave the step's new bonds with no other change, and 4 took the etchant to another atom or bond. That gave no whole path that could be used.", "zero_point_terms": "They are harmonic, from the vibrations of 11 atoms at and around the reacting bonds, with all the others held. DFT's are from central differences of 0.03 Å, which soften the turning of an X–H, so that a free H₂'s or HF's reads up to about 200i cm⁻¹. "}, "known_errors": ["For five abstractions of H from silanes and germane by H or Br atoms in the gas, whose measured activation energies are 0.03 to 0.22 eV, r²SCAN+rVV10 and HSE06-D3(BJ) gave no barrier, and CCSD(T) on r²SCAN+rVV10's paths was 67% too low, so all missed our mark. The highest step of one atom's removal didn't predict the measured activation energies of eight whole etches of Si and SiO₂, and missed our mark. Three of those, all by halogens or their atoms, had a stage for which no path to a stable product was found, and the other five were off by 0.8 eV on average (about 80%). These checks, and any counts of repeated searches, are from calculations in our DFT code, another code. The quickest 26 of 28 steps that were searched afresh in both codes had the same sort of outcome, though in one a search found only a part of the path. Their r²SCAN+rVV10 barriers and other energies differed by a mean 0.018 eV (under 2%), and by at most 0.05 eV but for two reaction energies (0.13 and 0.28 eV), whose searches probably found different products. The other 2 weren't compared.", "In a random 44 steps with a whole barrier, a harder search from another seed moved that by a mean 0.04 eV (3%), and lowered no highest saddle by over 0.05 eV, but in two it found only a barrier 0.3 or 0.5 eV (5 or 48%) higher. Of eight with a partial or stray path, it lowered one by 1.05 eV (75% of those barriers' mean). Of 11 with no barrier, it gave a saddle in one. ", "Energies are electronic ones, extrapolated to no smearing, with no zero-point, thermal or entropy terms and no spin–orbit coupling. They hold for this slab and coverage, and the slab's size wasn't varied for this case.", "So the lack of a path doesn't show that this step is hard."], "doubts": ["Semilocal DFT spreads an unpaired electron too widely, which usually lowers a radical's barriers, and can remove them."], "reacting_bonds": {"mechanism_searched": "The radical binds to the reacting Ge atom, and the bond parts. An attack on the bond's other atom is another step.", "where_the_product's_search_began": "directly", "bonds_to_form": ["Ge49–H85"], "bonds_to_break": ["Ge49–Ge55"]}, "outcome": "No path for this step was found, so the barrier is unknown. The search ended thus: “A fragment took another site first.” The product is the lowest that a separate search with the potential found, relaxed by DFT. That was the first search's, and a lower one was then found. One line along which DFT led the etchant ended with the step's bonds made and parted, but only after the etchant had bound to another atom and been led on from there.", "values": [{"quantity": "barrier", "definition": "No path was found.", "eV": null}, {"quantity": "reaction energy", "definition": "The energy of the surface after the step less that of the reactants apart. It's negative where the step releases energy.", "eV": {"r²SCAN+rVV10": -0.58, "HSE06-D3(BJ)": -0.45, "rev-vdW-DF2": -0.65, "RPBE": -0.36}, "agreement": "The slab's 3 methods with dispersion agree on the sign, and span 0.20 eV, or 34% of r²SCAN+rVV10's value. RPBE, without dispersion, has the same sign as r²SCAN+rVV10.", "zero_point_term_to_add_eV": {"r²SCAN+rVV10": 0.09}}, {"quantity": "reaction energy to the lowest product found", "definition": "The step's energy, to the lowest product found, which DFT reached at the end of one of the further try's lines. No path to that product is given. This case's series take this value. Its route or site: directly. In it Ge49 is bonded to H85, H73, Ge57 and Ge45; Ge55 is bonded to H79, Ge38 and Ge53; H85 is bonded to Ge49. Unlike in the equation, its radical doesn't bridge the parted bond.", "eV": {"r²SCAN+rVV10": -0.64, "HSE06-D3(BJ)": -0.58, "rev-vdW-DF2": -0.74, "RPBE": -0.46}, "agreement": "The slab's 3 methods with dispersion agree on the sign, and span 0.16 eV, or 25% of r²SCAN+rVV10's value. RPBE, without dispersion, has the same sign as r²SCAN+rVV10."}], "states": {"about": "All of these are r²SCAN+rVV10's, unless a key names another method. An atom's number is its place in the cell, and a bonded neighbour is any atom within about 1.3 times the sum of the covalent radii, which at a saddle can be a mere contact. Energies count from the surface before the step, with any arriving gas far away. Stiff vibrations are the harmonic ones above 1300 cm⁻¹, of the atoms around the reacting bonds alone. An atom's moment is that within its Voronoi cell. A slab's gap and edges are those of the whole thin slab at its k-points, surface states and underside included, so they aren't the material's own. Those points omit Γ, so they can overstate even the slab's gap, and serve only to compare states. The dipole is the whole cell's, and is positive where its positive end is on top. Bader's charges are left out where their basins were doubtful, and on a slab with covalent bonds between like atoms, where their signs can mislead. Hirshfeld's are on another scale, and are usually several times smaller. ", "in_order": [{"state": "the surface before the step", "is": "a minimum", "lengths_Å": {"Ge49–Ge55": 2.43}, "stiff_vibrations_per_cm": [2039, 2039, 2044, 2064], "bonded_neighbours_Å": {"Ge49": "H73 1.54, Ge55 2.43, Ge57 2.43, Ge45 2.44", "Ge55": "H79 1.54, Ge49 2.43, Ge53 2.43, Ge38 2.44"}, "hirshfeld_charges_e": {"Ge49": 0.06, "Ge55": 0.06}, "gap_eV": {"r²SCAN+rVV10": 2.13, "HSE06-D3(BJ)": 2.47}, "band_edges_from_the_vacuum_eV": {"r²SCAN+rVV10": {"highest_filled": -4.97, "lowest_empty": -2.84}, "HSE06-D3(BJ)": {"highest_filled": -5.13, "lowest_empty": -2.66}}, "dipole_e_Å": 0.0}, {"state": "the arriving gas", "is": "an atom of H", "bonded_neighbours_Å": {"H85": "none"}, "hirshfeld_charges_e": {"H85": 0.0}, "moments_muB": {"molecule": 1.0, "H85": 1.0}}, {"state": "the surface after the step", "is": "a minimum", "energy_eV": -0.58, "lengths_Å": {"Ge49–H85": 1.73, "Ge49–Ge55": 3.35}, "stiff_vibrations_per_cm": [2009, 2017, 2045, 2067], "bonded_neighbours_Å": {"Ge49": "H73 1.55, H85 1.73, Ge57 2.40, Ge45 2.43", "Ge55": "H79 1.55, H85 1.74, Ge53 2.41, Ge38 2.43", "H85": "Ge49 1.73, Ge55 1.74"}, "hirshfeld_charges_e": {"Ge49": 0.1, "Ge55": 0.1, "H85": -0.07}, "moments_muB": {"cell": 1.0, "Ge49": 0.22, "Ge55": 0.22, "H85": 0.15}, "gap_eV": {"r²SCAN+rVV10": 0.72, "HSE06-D3(BJ)": 1.04}, "band_edges_from_the_vacuum_eV": {"r²SCAN+rVV10": {"highest_filled": -4.22, "lowest_empty": -3.5}, "HSE06-D3(BJ)": {"highest_filled": -4.33, "lowest_empty": -3.28}}, "dipole_e_Å": -0.01, "other_bonds_since_the_reactants": "Ge55–H85 formed"}]}, "structures": {"about": "Positions in Å of the reacting groups and the atoms that hold them, with the vacuum along +z. The minima and saddles are r²SCAN+rVV10's. The slab is periodic in its plane, so two bonded atoms may be printed a cell apart.", "the surface before the step": "Ge38 4.00 4.24 13.23; Ge45 6.00 0.00 13.23; Ge49 6.00 1.43 15.21; Ge53 2.00 1.43 15.21; Ge55 4.00 2.81 15.21; Ge57 8.00 2.82 15.21; H73 6.00 0.53 16.46; H79 4.01 3.71 16.46", "the surface after the step": "Ge38 3.98 4.28 13.24; Ge45 6.03 -0.04 13.24; Ge49 6.34 1.12 15.36; Ge53 1.96 1.44 15.20; Ge55 3.66 3.14 15.36; Ge57 8.05 2.80 15.20; H73 6.78 0.09 16.43; H79 3.21 4.17 16.42; H85 5.01 2.12 15.80"}, "run_times": ["search for the step's paths with the learned potential PET-MAD and D3(BJ), 2 runs (85 atoms): 230 to 984 s each on 16 vCPUs (AMD EPYC, Intel Xeon).", "starts for a second search with the learned potential PET-MAD and D3(BJ), 2 runs (85 atoms): 84 to 163 s each on 8 vCPUs (AMD EPYC, Intel Xeon).", "searches for saddles and their ends with a learned potential, and not DFT, 2 runs (85 atoms): 14 to 53 s each on one shared H100.", "search for the lowest product with the learned potential PET-MAD and D3(BJ) (85 atoms): 163 s on 16 vCPUs (AMD EPYC).", "single points on a second search's paths with the learned potential PET-MAD and D3(BJ) (85 atoms): 32 s on 4 vCPUs (AMD EPYC).", "single points of a molecule or a capped cluster in HSE06-D3(BJ), ωB97M-V, r²SCAN+rVV10, in a triple-zeta basis, in PySCF, 2 runs (23 to 24 atoms): 187 to 641 s each on 16 vCPUs (AMD EPYC, Intel Xeon).", "single points of a molecule or a capped cluster in HSE06-D3(BJ), ωB97M-V, r²SCAN+rVV10, in a triple-zeta basis, in PySCF (1 atoms): 7 s on 8 vCPUs (Intel Xeon).", "search for open lines to the bond with the learned potential PET-MAD and D3(BJ) (85 atoms): 191 s on 16 vCPUs (AMD EPYC).", "search for an intact product with the learned potential PET-MAD and D3(BJ) (85 atoms): 257 s on 16 vCPUs (AMD EPYC)."]}